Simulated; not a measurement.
{"material": "amorphous Co₇₆P₁₇Zr₇", "nominal_atomic_percent": {"Co": 76.0, "P": 17.0, "Zr": 7.0}, "how_its_cells_were_made": "The learned potential PET-OMat-S 1.0 cooled 4 melts of about 100 atoms (starting temperature 1600 to 1800 K) at 17 to 20 K/ps, with its pressure corrected to DFT's, to 45% of their starting temperature, and then to 300 K in a few ps. VASP, in r²SCAN at one k-point, with collinear spin from a ferromagnetic start, then relaxed each glass's atoms and volume at 0 K. So fast a quench leaves more disorder than a real glass has, and the composition may really crystallise or unmix.", "cell": "Number 1 of 3. One cell's values scatter about the glass's.", "atoms_in_the_cell": {"Co": 75, "P": 17, "Zr": 7}, "structure": {"method": "A learned potential's quench, relaxed in r²SCAN by VASP.", "cubic_cell_side_angstrom": 10.484, "positions_angstrom": {"Co": [[7.4, 2.57, 10.11], [1.64, 4.95, 6.41], [1.94, 7.54, 1.35], [6.96, 2.12, 2.23], [7.72, 5.94, 2.18], [6.04, 7.82, 1.97], [9.93, 2.23, 0.03], [10.12, 6.78, 9.38], [8.8, 1.84, 6.25], [3.35, 4.64, 2.38], [8.86, 3.4, 8.43], [3.37, 0.52, 1.86], [1.1, 4.09, 4.2], [2.19, 9.16, 3.22], [1.51, 1.51, 0.83], [4.61, 8.72, 6.65], [5.01, 2.72, 9.2], [8.64, 8.14, 2.23], [7.64, 5.75, 4.75], [2.37, 8.99, 7.47], [5.06, 3.44, 3.52], [9.24, 7.68, 4.85], [2.7, 9.35, 10.24], [9.95, 6.23, 1.18], [2.09, 5.26, 0.42], [0.3, 7.76, 3.04], [1.88, 5.75, 8.59], [6.88, 8.21, 5.94], [5.06, 6.81, 5.16], [3.5, 4.77, 4.83], [9.86, 5.41, 5.68], [2.83, 2.47, 3.47], [0.43, 7.13, 6.95], [10.22, 9.88, 3.61], [6.7, 8.82, 8.33], [0.65, 0.6, 7.02], [8.83, 3.82, 1.59], [6.9, 2.23, 4.86], [7.62, 7.19, 0.03], [9.75, 5.55, 3.39], [5.48, 5.73, 3.17], [7.99, 3.98, 6.32], [3.38, 1.05, 9.52], [3.46, 6.96, 3.25], [9.18, 3.33, 4.21], [6.42, 4.41, 8.43], [3.75, 7.37, 8.9], [5.03, 0.6, 7.41], [6.79, 2.26, 7.54], [1.44, 6.59, 4.76], [8.1, 5.03, 10.07], [7.38, 0.02, 6.47], [5.72, 10.28, 1.68], [3.99, 4.93, 9.52], [3.12, 6.69, 6.7], [5.02, 1.16, 3.49], [0.0, 3.25, 6.44], [9.07, 8.83, 7.07], [0.8, 3.66, 1.75], [5.81, 4.57, 5.84], [0.38, 1.61, 4.74], [9.83, 1.69, 2.46], [4.24, 6.53, 0.9], [3.32, 3.06, 0.61], [3.89, 4.32, 7.28], [4.66, 2.46, 5.63], [6.1, 0.54, 9.64], [10.37, 4.47, 10.16], [5.41, 6.44, 7.4], [0.84, 8.97, 5.58], [5.33, 8.58, 10.38], [0.39, 9.1, 8.72], [4.86, 9.05, 3.92], [7.55, 9.47, 0.44], [2.24, 2.79, 5.88]], "P": [[1.17, 0.52, 9.31], [5.57, 0.15, 5.34], [9.5, 10.34, 5.6], [1.37, 0.74, 2.92], [8.82, 8.52, 9.27], [4.35, 9.58, 8.76], [8.3, 0.96, 0.98], [3.86, 8.77, 1.7], [1.46, 5.79, 2.64], [1.63, 7.57, 9.72], [3.03, 8.18, 5.08], [7.04, 7.62, 3.83], [5.14, 1.77, 0.9], [5.78, 6.44, 9.6], [3.55, 2.1, 7.52], [10.32, 5.03, 7.95], [7.24, 4.05, 3.33]], "Zr": [[8.04, 6.43, 7.54], [1.55, 3.06, 8.77], [10.46, 9.61, 0.93], [7.63, 10.3, 3.57], [5.91, 4.37, 0.91], [8.82, 0.65, 8.71], [2.9, 0.33, 5.31]]}}, "density": {"method": "The volume that VASP's r²SCAN gave after the learned potential's quench.", "known_error": "Against 31 measured amorphous metals it was 3% high on average, and its root-mean-square error in a change was 9%.", "g_per_cm3": 8.05}}